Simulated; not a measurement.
{"formula": "SrMg2Bi2", "space_group": "P-3m1", "property": "barrier to an ion's migration", "of": {"ion": "Mg", "charge": 2, "mechanism": "interstitial", "path": "the easiest that leads in all three directions"}, "method": {"name": "r²SCAN+rVV10 in a supercell, on paths from nudged elastic bands in the learned potential PET-MAD", "program": "The DFT code, with UPET 0.3.1 and ASE 3.30 for the paths", "known_error": "For insulators' own interstitials we have compared only four barriers with measurements, and plain r²SCAN was 0.2 to 0.4 eV too low for F in three fluorites, and 0.06 for Ag in AgBr; the highest of those barriers is about 1.0 eV."}, "notes": ["The barrier is the least energy, above the lowest form of one isolated interstitial, at which the hops that were found join into one network in three directions. The energy to make the interstitial, its binding to other defects, and zero-point motion are left out.", "The supercell has 45 atoms and repeats every 11.5 Å, with the crystal's lattice held. The interstitial is made by adding Mg²⁺, against a uniform background charge, so no polaron goes with it.", "The potential's own figures, the hops' lengths, the neighbours at the saddle and the size corrections come from structures that the learned potential PET-MAD relaxed and DFT didn't. The potential was trained on r²SCAN, and has no notion of charge.", "Each energy has its own size correction, for the strain between the defect and its periodic copies, which the potential finds in a cell of 315 atoms.", "The search follows a limited number of forms and hops, and can miss a lower path.", "Fixed settings of the search for hops, unless a run says otherwise: BFGS relaxes the defect's forms to 0.015 eV/Å or for 150 steps, whichever comes first. Each hop is first relaxed halfway along, in up to 5 of the roomiest ways past the atoms in between. Only hops that may bear on a barrier, and a few more, get a band, by one of those ways. Another way gets one only if its middle lies below that band's top, so a lower way can be missed. A band starts with 5 to 9 images between its ends, and has springs of 1 eV/Å² and the improved tangent. FIRE moves it to 0.3 eV/Å or for 25 steps, and then, with its top image climbing and looser limits for the others, to 0.04 eV/Å or for 80 steps. A band that passes a resting place is split there. A top image that hasn't settled is then moved on its own, by BFGS. A hop is given up if its ends relax to other places, if over 0.12 eV/Å is left on its top image, or if an atom jumps over 2.2 Å between images. In a larger cell BFGS relaxes each form and saddle to 0.01 eV/Å or for 110 steps, with a saddle kept from moving along its unstable mode, or along its band if none is found. It counts as lost there if its fastest atom's distance to one of its 4 nearest neighbours changes by over 0.3 Å. Any band still running 120 minutes into the search is stopped, and so is any relaxation at 180 minutes.", "Fixed settings of the denser bands in PET-MAD: up to 12 hops that still have no saddle, and may decide the easiest path or the barrier that was asked for, get such bands from two starts, and keep the lower. Those have 7 to 35 images between their ends, whatever number the run has set, and springs of 5 eV/Å². FIRE moves them whole for up to 250 steps, and only then do their top images climb, by BFGS. They are given up 220 minutes into the search, and in this potential the search's other two limits on time are 180 minutes longer than usual.", "Fixed settings of DFT's correction of a hop: it takes up to 10 quasi-Newton steps, which start from the potential's force constants and move no atom over 0.2 Å. They end once the next is predicted to change the energy by under 0.02 eV, or 0.06 after the last that is allowed, and that change is added. A saddle whose first forces reach 0.15 eV/Å (rms) is also tested by a step off it, if any step is left.", "The values leave out spin–orbit coupling.", "The remaining notes are on the crystal's structure and ground state.", "The ground state's two gaps alone don't show whether spin–orbit coupling has inverted the bands.", "Without spin–orbit coupling, the gap in r²SCAN+rVV10 of a compound of Pb, Bi or Po can be far wider than the real one, as it is in PbTe and Bi₂Te₃.", "With spin–orbit coupling a gap in r²SCAN+rVV10 is usually too narrow, unless the bands are inverted, so it needn't be nearer the real one than the gap without."], "caution": "Some of these results are doubtful; see the notes after them.", "values": {"barrier_in_all_three_directions_eV": 2.16, "hops_calculated_in_DFT": [{"between": "form B and form B", "length_Å": 3.12, "direction": "along ⟨−2 2 1⟩", "saddle_above_the_lowest_form_eV": 2.16}], "neighbours_of_the_moving_ion": {"at_the_limiting_saddle": "2 Bi at 2.69 Å and 2 Sr at 3.04 Å", "nearest_other_atom_there": "Mg at 3.29 Å", "nearest_Bi_there_had_they_not_moved": "2.44 Å"}, "size_correction_in_the_barrier_eV": -0.03, "by_the_learned_potential_alone": {"barrier_in_all_three_directions_eV": 2.09, "energies_along_the_limiting_hop_without_size_correction_eV": [1.09, 1.33, 1.85, 2.12, 1.82, 1.32, 1.1], "limiting_hop_bows_by_Å": 0.0}}, "structure": {"cell": {"a": 4.798, "c": 7.936}, "sites": [["Sr", "1a", 0, 0, 0], ["Mg", "2d", "1/3", "2/3", 0.3742], ["Bi", "2d", "1/3", "2/3", 0.7467]], "relaxed_in": "r²SCAN+rVV10", "starting_structure": "a calculated one from the Materials Project"}, "ground_state": {"method": "r²SCAN+rVV10", "program": "dft", "energy_above_hull_meV_per_atom": 0, "magnetic_order": "none"}, "notes_on_the_results": {"notes": ["As the potential relaxes it, without DFT, the interstitial can rest in several forms. Form A is at (0.00, 0.00, 0.50), with 6 Mg at 3.11 Å and 6 Bi at 3.33 Å. Form B, which is 1.02 eV higher, is at (0.33, 0.67, 0.09), with 1 Mg at 2.72 Å and 4 Bi at 2.77 to 2.95 Å.", "For the saddle, DFT's energy is that of a structure which the potential relaxed and DFT didn't, since DFT's forces on it were already small. The path also needs 1 other kind of hop, with a lower saddle, which this calculation left to the potential.", "On the potential's interstitial and saddle, r²SCAN+rVV10 found forces of 0.06 eV/Å (rms). Relaxing the interstitial in r²SCAN+rVV10 moved atoms by up to 0.03 Å. That took 1 step for the interstitial.", "Of 6 candidate hops, the potential has a finished band for 4. The search dropped 2 of the 6 beforehand, for lying over about 5 eV halfway or for sliding to another resting place. With no correction for the cell's size, it has the limiting hop's top at 2.12 eV. The lowest hops that this calculation left to the potential are one from form A to form A, in which 2 atoms move together, by 2.94 and 2.94 Å, with its top at 0.70 eV; one from form A to form B, in which 2 atoms move together, by 2.94 and 2.25 Å, at 1.29 eV.", "The easiest path, which crosses the crystal in the ab plane, takes 0.75 eV, by a calculation that rests partly on structures which only the potential relaxed.", "To the potential this lattice is squeezed, with a mean pressure of 0.8 GPa, which can shift its own values.", "In the supercell the potential has 0.70 eV for the saddle that limits its own easiest path, and on the same structures, with no atom moved, a second potential, PET-OMat, has 0.58 eV."]}, "run_times": {"this_property": ["The learned potential PET-MAD, relaxations and nudged elastic bands for an interstitial's hops, then single points of the smaller cell in PET-OMat (46 atoms, at least 4 paths, minima and saddles relaxed again with 316 atoms): 3.3 min on 16 vCPUs (Intel Xeon).", "The learned potential PET-MAD, finite-difference Hessian to precondition DFT's steps, 2 runs (46 atoms): 19 to 21 s each on 4 vCPUs (AMD EPYC).", "r²SCAN+rVV10 single point, 3 runs (46 atoms, 1 k-point, charged cell): 33 to 56 s each on 4 vCPUs (Intel Xeon), summing to 2.4 min.", "Together these used 65 vCPU-minutes."]}}